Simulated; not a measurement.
{"formula": "Ag2OsCl4F2", "space_group": "C2/m", "property": "magnetic ground state among collinear orders", "method": {"name": "r²SCAN+rVV10", "program": "dft", "known_error": "On insulators without a U in our tests, it told rightly whether a magnet has a net moment or is an antiferromagnet in 124 of 135, missed measured ordered moments by 0.4 μB on average, and gave an order to 9 of 22 that really have none. Its competing phases and elements may have used any of our builds. Put on one zero, their energies agreed within 0.13 meV per atom in nine of ten, but about one magnetic run in fifty ended in another state."}, "notes": ["The moments are spins alone, and a site's is that within a sphere whose radius is about 0.4 of its atom's shortest bond. That holds only a third to three quarters of a 4d or 5d ion's spin.", "The values with spin–orbit coupling rest on a further run, with no atom moved and the spins started along c. All the others leave it out.", "Without a U, the gap in r²SCAN+rVV10 of a compound with moments on an open d shell can be several times too narrow.", "With spin–orbit coupling a gap in r²SCAN+rVV10 is usually too narrow, so it needn't be nearer the real one than the gap without.", "The magnetic orders were compared without spin–orbit coupling, which is strong on Os, and can change which is lowest."], "caution": "Some of these results are doubtful; see the notes after them.", "structure": {"cell": {"a": 9.86, "b": 7.952, "c": 5.247, "beta": 97.7}, "sites": [["Ag", "4i", 0.3708, 0, 0.8581], ["Os", "2a", 0, 0, 0], ["Cl", "8j", 0.1357, 0.2012, 0.2361], ["F", "4i", 0.1228, 0, 0.7497]], "relaxed_in": "r²SCAN+rVV10", "starting_structure": "a calculated one from the Alexandria database"}, "values": {"magnetic_order": "antiferromagnetic", "kind_of_order_is_decided_in_this_method": true, "net_moment_μB_per_formula_unit": 0.0, "site_moments_μB": {"Os": [0.92, -0.92], "F": [0.13, -0.13]}, "with_spin_orbit": {"sizes_of_spin_moments_μB": {"Os": 0.89}}, "without_it_on_the_same_k_points": {"sizes_of_spin_moments_μB": {"Os": 0.92}}, "list_of_orders": [{"order": "the ground state's order (spins opposed in all of the Os–Os pairs at 5.25 Å and all at 6.34 Å)", "energy_meV_per_magnetic_atom": -8.6}, {"order": "spins opposed in all of the Os–Os pairs at 5.25 Å and half at 6.34 Å", "energy_meV_per_magnetic_atom": -6.7}, {"order": "spins opposed in none of the Os–Os pairs at 5.25 Å and all at 6.34 Å", "energy_meV_per_magnetic_atom": -5.9}, {"order": "spins opposed in all of the Os–Os pairs at 5.25 Å and none at 6.34 Å", "energy_meV_per_magnetic_atom": -3.7}, {"order": "parallel spins", "energy_meV_per_magnetic_atom": 0}]}, "ground_state": {"method": "r²SCAN+rVV10", "program": "dft", "energy_above_hull_meV_per_atom": 74}, "notes_on_the_results": {"notes": ["By their coarse meshes of k-points, the list's energies can be several meV off.", "Spins are opposed in all of the Os–Os pairs at 5.25 Å and in all at 6.33 Å.", "This is the lowest state found from 11 collinear starts. The list's distances and energies, per Os, are from rougher runs with fewer k-points, on the structure relaxed from parallel spins. With the two compared states relaxed and with the full k-points, this state lies 8.7 meV per Os below parallel spins. The list leaves out further states, from −3.5 up."]}}